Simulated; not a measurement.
{"formula": "C10H8BrS8", "space_group": "C2/c", "property": "plasma frequency and Fermi velocity", "method": {"name": "r²SCAN+rVV10", "program": "The DFT code and BoltzTraP2 26.3.1", "known_error": "In our tests on 28 metals, its plasma frequencies missed the measured ones by 13% in the median and were mostly too high, most of all in the magnets Fe and FeSn, at 1.7 and 2.6 times the measured."}, "notes": ["BoltzTraP2 interpolated the bands from 13478 irreducible k-points. The sums over the Fermi surface are at 300 K, without spin–orbit coupling. The plasma frequency is Drude's, unscreened. All electrons are taken to have one mean free path λ, which isn't calculated. Correlations that make electrons heavier are left out."], "caution": "Some of these results are doubtful; see the notes after them.", "structure": {"cell": {"a": 12.638, "b": 10.894, "c": 11.128, "beta": 102.19}, "sites": [["C", "8f", 0.0338, 0.0026, 0.0574], ["C", "8f", 0.1551, 0.0735, 0.2594], ["C", "8f", 0.1591, 0.052, 0.7635], ["C", "8f", 0.1632, 0.4257, 0.5649], ["C", "8f", 0.1928, 0.4556, 0.0105], ["H", "8f", 0.1142, 0.3722, 0.4901], ["H", "8f", 0.1191, 0.4031, 0.975], ["H", "8f", 0.1176, 0.4426, 0.6366], ["H", "8f", 0.2335, 0.4719, 0.9349], ["S", "8f", 0.0761, 0.1399, 0.1285], ["S", "8f", 0.0845, 0.1285, 0.6361], ["S", "8f", 0.2214, 0.1714, 0.3731], ["S", "8f", 0.2248, 0.1481, 0.8791], ["Br", "4e", 0, 0.4126, 0.25]], "relaxed_in": "r²SCAN+rVV10", "starting_structure": "a measured one from the Crystallography Open Database"}, "values": {"plasma_frequency_eV": 1.04, "rms_fermi_velocity_1e5_m_per_s": 2.97, "resistivity_times_mean_free_path_1e-16_ohm_m2": 147, "lowest_plasma_frequency_eV": 0.48, "highest_plasma_frequency_eV": 1.59, "resistivity_times_mean_free_path_along_best_axis_1e-16_ohm_m2": 64.7, "resistivity_times_mean_free_path_along_worst_axis_1e-16_ohm_m2": 567}, "ground_state": {"method": "r²SCAN+rVV10", "program": "dft", "energy_above_hull_meV_per_atom": 196, "magnetic_order": "none"}, "notes_on_the_results": {"notes": ["The plasma frequency is 1.59 eV at 5° from the normal to the ab plane, 0.67 at 5° from a and 0.48 along b, with a root mean square of 1.04. On their own k-mesh, these sums have 0.065 states per eV and atom at the Fermi level.", "The resistivity times λ is 64.7 × 10⁻¹⁶ Ω m² at 2° from c, 315 at 2° from the normal to the bc plane and 567 along b, with a harmonic mean of 147.", "In this method it has few carriers, whose number rests on a slight overlap of the bands, so these figures are only rough.", "The remaining notes are on the crystal's structure and ground state.", "The ground state's bands, in r²SCAN+rVV10, touch or overlap only slightly, and that functional can close a real gap."]}, "run_times": {"this_property": ["r²SCAN+rVV10 single point with band energies, 28 runs (54 atoms, 75 k-points): from 19 s (bands at 42 k-points) to 7.7 min (bands at 1,123 k-points) on 16 vCPUs, summing to 78 min.", "BoltzTraP2, band interpolation and Boltzmann transport, 5 runs (54 atoms, 3 bands): from 3 s (42 irreducible k-points) to 15 s (1,651 irreducible k-points) on 4 vCPUs (AMD EPYC), summing to 28 s.", "BoltzTraP2, band interpolation and Boltzmann transport, 2 runs (54 atoms, 3 bands): 73 s (4,770 irreducible k-points) and 9.4 min (13,478 irreducible k-points) on 32 vCPUs.", "Together these used 26 vCPU-hours."]}}